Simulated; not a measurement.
{"formula": "ZnSnAs2", "space_group": "I-42d", "property": "relaxed structure and ground state", "method": {"name": "B3LYP", "program": "dft", "in_general": "The crystal is relaxed with density functional theory in a plane-wave PAW code, using B3LYP, a hybrid functional that was fitted to molecules, with a fifth of exact exchange, with spin. DFT starts from a learned potential's guess (PET-MAD or PET-OMat) where that lies near the starting structure, and from the starting structure too where the guess goes far. A few collinear magnetic orders are tried wherever a moment survives, and the relaxation keeps the starting symmetry unless such an order lowers it. All this is at 0 K, for perfectly ordered crystals, without zero-point energy, spin–orbit coupling, a Hubbard U or long-range dispersion forces. Here r²SCAN relaxes each crystal first and searches its magnetic orders. B3LYP then relaxes it again on a coarser k-mesh, and its energy is corrected to the usual mesh by the change that r²SCAN shows between the two. In HSE06, where we tested it, that leaves an error of about 2 meV per atom in an insulator, and up to 20 in a metal. Where both functionals give a crystal no moments and a gap of over 0.15 eV, and r²SCAN shows that the coarser mesh displaces its structure, that is corrected in the same way."}, "values": {"volume_Å3_per_atom": 26.76, "density_g_per_cm3": 5.18, "formation_energy_eV_per_atom": -0.264, "band_gap_eV": 0.53, "least_direct_gap_eV": 0.53, "magnetic_order": "none"}, "structure": {"cell": {"a": 5.98, "c": 11.973}, "sites": [["Zn", "4a", 0, 0, 0], ["Sn", "4b", 0, 0, 0.5], ["As", "8d", 0.2308, 0.25, 0.125]], "relaxed_in": "B3LYP", "starting_structure": "a measured one from the Crystallography Open Database", "before_relaxation": {"space_group": "I-42d", "cell": {"a": 5.851, "c": 11.702}, "sites": [["Zn", "4a", 0, 0, 0], ["Sn", "4b", 0, 0, 0.5], ["As", "8d", 0.237, 0.25, 0.125]]}}, "measured": ["Measured at an unlisted temperature: a = 5.851 Å and c = 11.702 Å (Pfister, Acta Crystallographica 16, 153, 1963; COD 2310651). The relaxed volume is 6.9% larger. In the measured cell, the relaxed fractional coordinates put every atom within 0.04 Å of its measured place."], "notes_on_the_results": {"notes": ["Relaxed ZnSnAs₂: space group I-42d, 8 atoms in the primitive cell, 26.76 Å³ per atom, 5.18 g/cm³", "Neighbours: Zn has 4 As at 2.53 Å [ZnAs₄ tetrahedron]. Sn has 4 As at 2.66 Å [SnAs₄ tetrahedron]. As has 2 Zn at 2.53 Å and 2 Sn at 2.66 Å.", "Formation energy: −0.264 eV per atom, from hcp Zn (space group P6_3/mmc), grey Sn (space group Fd-3m) and grey As (space group R-3m).", "Magnetism: no moments.", "r²SCAN had relaxed the crystal to 25.28 Å³ per atom.", "Band gap (B3LYP): 0.53 eV, direct, at Γ. On this structure r²SCAN's gap is 0.06 eV, and direct."]}, "run_times": {"this_calculation": ["r²SCAN single point, 11 runs (8 atoms): from 6 s (75 k-points, light settings) to 36 s (75 k-points, spin-polarised) on 4 vCPUs, summing to 3.0 min.", "r²SCAN relaxation (8 atoms, 5×5×5 k-mesh, 4 steps): 44 s on 4 vCPUs (Intel Xeon).", "B3LYP relaxation, 2 runs (8 atoms, 5 steps): 7.2 min (128 k-points) and 7.6 min (75 k-points) on 16 vCPUs.", "r²SCAN single point with band energies, 3 runs (8 atoms, 200 k-points): from 11 s (bands at 3 k-points) to 32 s (bands at 112 k-points) on 4 vCPUs (AMD EPYC), summing to 55 s.", "B3LYP single point (8 atoms, 75 k-points): 27 s on 16 vCPUs (AMD EPYC).", "B3LYP single point with band energies (8 atoms, 75 k-points, bands at 3 k-points): 42 s on 16 vCPUs (AMD EPYC).", "Together these used 4.6 vCPU-hours."]}}